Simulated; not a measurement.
{"formula": "PaPd6In", "space_group": "P4/mmm", "property": "plasma frequency and Fermi velocity", "method": {"name": "r²SCAN", "program": "The DFT code and BoltzTraP2 26.3.1", "known_error": "In our tests on 28 metals, its plasma frequencies missed the measured ones by 13% in the median and were mostly too high, most of all in the magnets Fe and FeSn, at 1.7 and 2.6 times the measured."}, "notes": ["BoltzTraP2 interpolated the bands from 160 irreducible k-points. The sums over the Fermi surface are at 300 K, without spin–orbit coupling. The plasma frequency is Drude's, unscreened. All electrons are taken to have one mean free path λ, which isn't calculated. Correlations that make electrons heavier are left out.", "In reality an actinide's 5f bands are much changed by spin–orbit coupling and by correlation, which are left out, so these figures are only a rough guide wherever those bands reach the Fermi level.", "The remaining notes are on the crystal's structure and ground state.", "Few compounds of Pa have been made, so a missing competing phase is likelier than usual.", "DFT can miss strong correlation in the 5f bands of protactinium, so the real states at the Fermi level may be quite different."], "structure": {"cell": {"a": 4.078, "c": 8.043}, "sites": [["Pa", "1a", 0, 0, 0], ["Pd", "1c", 0.5, 0.5, 0], ["Pd", "1d", 0.5, 0.5, 0.5], ["Pd", "4i", 0, 0.5, 0.2471], ["In", "1b", 0, 0, 0.5]], "relaxed_in": "r²SCAN", "starting_structure": "a calculated one from the Alexandria database"}, "values": {"plasma_frequency_eV": 2.14, "rms_fermi_velocity_1e5_m_per_s": 4.57, "resistivity_times_mean_free_path_1e-16_ohm_m2": 51.2, "lowest_plasma_frequency_eV": 1.48, "highest_plasma_frequency_eV": 2.4, "resistivity_times_mean_free_path_along_best_axis_1e-16_ohm_m2": 41.3, "resistivity_times_mean_free_path_along_worst_axis_1e-16_ohm_m2": 98.3}, "ground_state": {"method": "r²SCAN", "program": "dft", "energy_above_hull_meV_per_atom": 0, "magnetic_order": "none"}, "notes_on_the_results": {"notes": ["The plasma frequency is 2.40 eV in the ab plane and 1.48 along c, with a root mean square of 2.14. On their own k-mesh, these sums have 0.14 states per eV and atom at the Fermi level.", "The resistivity times λ is 41.3 × 10⁻¹⁶ Ω m² in the ab plane and 98.3 along c, with a harmonic mean of 51.2."]}, "run_times": {"this_property": ["r²SCAN single point with band energies, 2 runs (8 atoms, 384 k-points): 8 s (bands at 65 k-points) and 9 s (bands at 160 k-points) on 4 vCPUs (AMD EPYC).", "r²SCAN single point with band energies (8 atoms, 384 k-points, bands at 320 k-points): 19 s on 16 vCPUs (Intel Xeon).", "BoltzTraP2, band interpolation and Boltzmann transport, 2 runs (8 atoms, 5 bands): 5 s (65 irreducible k-points) and 6 s (160 irreducible k-points) on 4 vCPUs (AMD EPYC).", "Together these used 6.9 vCPU-minutes."]}}